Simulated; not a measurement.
{"formula": "Ba8IrPt2Au", "space_group": "Cmmm", "property": "Mössbauer parameters", "of": {"nucleus": "193Ir"}, "method": {"name": "r²SCAN", "program": "dft", "known_error": "These runs use's own PAW data, which differ from the ground state's."}, "notes": ["Spin–orbit coupling is left out, which can move the gradients at and beside Ir, Pt and Au. In our tests it moved some heavy elements' by next to nothing, and Bi's in Bi₂Se₃ by over half."], "values": {"sites": {"Ir": {"isomer_shift_mm_per_s": 3.02, "quadrupole_splitting_mm_per_s": 0.25, "Vzz_1e21_V_per_m2": 1.58, "asymmetry": 0.53, "Vzz_axis": "along c"}}}, "structure": {"cell": {"a": 10.637, "b": 10.68, "c": 9.334}, "sites": [["Ba", "4i", 0, 0.2918, 0], ["Ba", "4j", 0, 0.3097, 0.5], ["Ba", "8o", 0.2011, 0, 0.2348], ["Ir", "2a", 0, 0, 0], ["Pt", "4l", 0, 0.5, 0.2466], ["Au", "2d", 0, 0, 0.5]], "relaxed_in": "r²SCAN", "starting_structure": "a calculated one from the Alexandria database"}, "ground_state": {"method": "r²SCAN", "program": "dft", "energy_above_hull_meV_per_atom": null, "magnetic_order": "none"}, "notes_on_the_results": {"notes": ["The parameters are for atoms at rest. Velocities are for the γ ray of 73 keV. The splitting has the sign of eQVzz, for the ground level's tabulated quadrupole moment Q of +751 mb (Stone, IAEA, INDC(NDS)-0833, 2021).", "At Ir, a coarser mesh of k-points changes the quadrupole splitting by 0.01 mm/s.", "By Löwdin's projections in the DFT code, Ir's d orbitals hold 8.36 electrons, and dxy + dx²−y² − (dxz + dyz)/2 − dz² is −0.02, with z along the axis of Vzz. These counts move charge from anions to cations, so they compare only between sites with like neighbours, and to about 0.03 electron. A positive imbalance makes Vzz more positive, but uneven p orbitals, which aren't counted, often outweigh it.", "The isomer shift is against Ir metal, from the density at the nucleus by a straight line that is fitted to the measured shifts of 7 sites. So few sites make the known error itself unsure, and five of them are complex ions, which we calculated in salts of our own choice.", "The remaining notes are on the crystal's structure and ground state.", "The crystal's relaxation began in space group P2/m with 12 atoms in the primitive cell, and ended within 0.03 Å of the higher symmetry of space group Cmmm.", "We don't give the energy above the hull, which is in doubt."]}, "run_times": {"this_property": ["r²SCAN single point with electric field gradients (12 atoms, 360 k-points): 3.7 min on 4 vCPUs (Intel Xeon).", "r²SCAN single point with electric field gradients on a coarser k-mesh as a check (12 atoms, 200 k-points): 74 s on 4 vCPUs (Intel Xeon).", "r²SCAN single point (12 atoms, 200 k-points): 31 s on 16 vCPUs (AMD EPYC).", "Together these used 28 vCPU-minutes."]}}